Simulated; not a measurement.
{"formula": "CeFe2Si2", "space_group": "I4/mmm", "property": "magnetic moments under pressure", "method": {"name": "r²SCAN, from cells of slightly less and more volume with the shape and atoms relaxed, at 0 K", "program": "dft", "known_error": "In our tests of r²SCAN on three strongly magnetic metals, the net moment's fall with pressure was within 12% of the measured one in two of them, but three times too small in YFe₂, and in 29 crystals whose d ln m/d ln V was 1 or more, another meta-GGA found no magnetic order in half, and typically differed by a factor of two in the rest."}, "notes": ["The remaining notes are on the crystal's structure and ground state.", "r²SCAN leaves the 4f electron of trivalent Ce at the Fermi level, which can make an insulator a metal. A partly filled 4f shell has several states in r²SCAN, and a calculation can end in one that is up to 0.1 eV per atom above the lowest.", "r²SCAN can give a metal moments that are too large, or that the real one lacks, and can choose the wrong order."], "values": {"log_moment_slope_with_log_volume": 0.69, "hydrostatic_bulk_modulus_GPa": 114}, "structure": {"cell": {"a": 3.941, "c": 10.59}, "sites": [["Ce", "2a", 0, 0, 0], ["Fe", "4d", 0, 0.5, 0.25], ["Si", "4e", 0, 0, 0.3832]], "relaxed_in": "r²SCAN", "starting_structure": "a calculated one from the Materials Project"}, "ground_state": {"method": "r²SCAN", "program": "dft", "energy_above_hull_meV_per_atom": 0, "magnetic_order": "ferromagnetic"}, "notes_on_the_results": {"notes": ["With 2% less and more volume (steps of 0.02 in ln V), and the shape and atoms relaxed, in the same magnetic order, the pressure changes by +2.36 and −2.20 GPa, which is a bulk modulus of 114 GPa. Each 1% of volume changes a by 0.34% and c by 0.33%.", "The integral of the spin density's size, which is 1.36 μB per atom, changes by −1.46% when squeezed and by +1.32% when stretched, so d ln m/d ln V is 0.69. The net moment changes by −0.068 and +0.057 μB per formula unit."]}, "run_times": {"this_property": ["r²SCAN relaxation in a fixed cell, 5 runs (5 atoms, 1,125 k-points, spin-polarised): from 24 s (1 step) to 48 s (3 steps) on 16 vCPUs (AMD EPYC), summing to 3.1 min."]}}